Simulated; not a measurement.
{"formula": "CsPrCdTe3", "space_group": "Cmcm", "property": "infrared spectrum", "method": {"name": "r²SCAN+rVV10, from the harmonic vibrations at Γ and the Born charges, with the response to a field in r²SCAN", "program": "our DFT code", "known_error": "In our tests of r²SCAN on 200 measured infrared and Raman lines of 41 crystals, half of the frequencies were within 1.6% and nine in ten within 7%, soft ones worst, but no intensity was compared with a measurement; none of those tests used our PAW files with 4f in the core."}, "notes": ["By symmetry, the optical modes are 5Ag + 4B1g + B2g + 5B3g, seen in Raman spectra alone; 6B1u + 6B2u + 4B3u, seen in infrared spectra alone; and 2Au, seen in neither.", "Only a few kinds of bond are examined in naming a mode's motion, so it may also stretch others.", "The lines are at their harmonic, transverse frequencies. Stability away from Γ wasn't calculated. Intensities are areas, averaged over directions and for a mole of the formula as it's written. A relative one has the largest as 100, and is null where symmetry forbids the line. Brackets give the direction of the field that is absorbed. Only the main shares of the kinetic energy are given.", "The values leave out spin–orbit coupling.", "The remaining notes are on the crystal's structure and ground state.", "Pr is calculated as trivalent, with its 4f electrons held in the core, so their moment and levels are left out. Its PAW file is pslibrary's, regenerated with an added f projector that was set by agreement with VASP.", "The gap in r²SCAN+rVV10 is typically 20 to 30% too narrow, by our tests.", "With spin–orbit coupling a gap in r²SCAN+rVV10 is usually too narrow, so it needn't be nearer the real one than the gap without.", "The ground state's values with spin–orbit coupling are our DFT code's without it, plus the changes that VASP finds in r²SCAN, since our DFT code can't add it with our PAW files that hold 4f electrons in the core."], "caution": "Some of these results are doubtful; see the notes after them.", "values": {"infrared_active_lines": 16, "strongest_line_cm-1": 99, "its_intensity_km_per_mol": 311, "total_intensity_km_per_mol": 840, "highest_polar_longitudinal_frequency_cm-1": 168, "lines": [{"frequency_cm-1": 24, "symmetry": "B1u (∥ c)", "relative_intensity": 0, "raman_active": false, "kinetic_energy": "Te 44%, Pr 28%, Cs 27%"}, {"frequency_cm-1": 38, "symmetry": "Ag", "relative_intensity": null, "raman_active": true, "kinetic_energy": "Te 41%, Cd 35%, Cs 24%"}, {"frequency_cm-1": 39, "symmetry": "Au", "relative_intensity": null, "raman_active": false, "kinetic_energy": "Te 58%, Pr 42%"}, {"frequency_cm-1": 39, "symmetry": "B1g", "relative_intensity": null, "raman_active": true, "kinetic_energy": "Cs 43%, Cd 29%, Te 28%"}, {"frequency_cm-1": 44, "symmetry": "B3g", "relative_intensity": null, "raman_active": true, "kinetic_energy": "Cs 94%"}, {"frequency_cm-1": 52, "symmetry": "B3u (∥ a)", "relative_intensity": 0, "raman_active": false, "kinetic_energy": "Te 39%, Pr 24%, Cd 24%"}, {"frequency_cm-1": 54, "symmetry": "B2u (∥ b)", "relative_intensity": 0, "raman_active": false, "kinetic_energy": "Te 53%, Cd 28%, Pr 19%"}, {"frequency_cm-1": 54, "symmetry": "B3g", "relative_intensity": null, "raman_active": true, "kinetic_energy": "Te 58%, Cd 40%"}, {"frequency_cm-1": 55, "symmetry": "B1u (∥ c)", "relative_intensity": 3, "raman_active": false, "kinetic_energy": "Cs 55%, Te 28%, Pr 15%"}, {"frequency_cm-1": 57, "symmetry": "B3u (∥ a)", "relative_intensity": 0, "raman_active": false, "kinetic_energy": "Cs 68%, Cd 20%"}, {"frequency_cm-1": 57, "symmetry": "B1g", "relative_intensity": null, "raman_active": true, "kinetic_energy": "Cs 53%, Cd 31%, Te 16%"}, {"frequency_cm-1": 63, "symmetry": "Ag", "relative_intensity": null, "raman_active": true, "kinetic_energy": "Cs 72%, Te 18%"}, {"frequency_cm-1": 65, "symmetry": "B1u (∥ c)", "relative_intensity": 7, "raman_active": false, "kinetic_energy": "Te 47%, Pr 32%, Cd 20%"}, {"frequency_cm-1": 67, "symmetry": "B2u (∥ b)", "relative_intensity": 11, "raman_active": false, "kinetic_energy": "Cs 81%"}, {"frequency_cm-1": 87, "symmetry": "B2g", "relative_intensity": null, "raman_active": true, "kinetic_energy": "Te 100%"}, {"frequency_cm-1": 89, "symmetry": "B1g", "relative_intensity": null, "raman_active": true, "kinetic_energy": "Te 96%"}, {"frequency_cm-1": 95, "symmetry": "B2u (∥ b)", "relative_intensity": 0, "raman_active": false, "kinetic_energy": "Pr 60%, Te 22%, Cd 18%"}, {"frequency_cm-1": 98, "symmetry": "Au", "relative_intensity": null, "raman_active": false, "kinetic_energy": "Pr 58%, Te 42%"}, {"frequency_cm-1": 99, "symmetry": "B3u (∥ a)", "relative_intensity": 100, "raman_active": false, "kinetic_energy": "Pr 57%, Te 42%"}, {"frequency_cm-1": 100, "symmetry": "B3g", "relative_intensity": null, "raman_active": true, "kinetic_energy": "Te 94%"}, {"frequency_cm-1": 106, "symmetry": "Ag", "relative_intensity": null, "raman_active": true, "kinetic_energy": "Te 96%"}, {"frequency_cm-1": 112, "symmetry": "B1u (∥ c)", "relative_intensity": 92, "raman_active": false, "kinetic_energy": "Pr 44%, Te 40%, Cd 16%"}, {"frequency_cm-1": 117, "symmetry": "B2u (∥ b)", "relative_intensity": 1, "raman_active": false, "kinetic_energy": "Te 90%"}, {"frequency_cm-1": 118, "symmetry": "B1g", "relative_intensity": null, "raman_active": true, "kinetic_energy": "Te 60%, Cd 40%", "motion": "stretches Cd–Te"}, {"frequency_cm-1": 119, "symmetry": "Ag", "relative_intensity": null, "raman_active": true, "kinetic_energy": "Te 93%"}, {"frequency_cm-1": 119, "symmetry": "B3u (∥ a)", "relative_intensity": 17, "raman_active": false, "kinetic_energy": "Te 59%, Cd 41%", "motion": "stretches Cd–Te"}, {"frequency_cm-1": 125, "symmetry": "B3g", "relative_intensity": null, "raman_active": true, "kinetic_energy": "Te 99%"}, {"frequency_cm-1": 127, "symmetry": "B1u (∥ c)", "relative_intensity": 12, "raman_active": false, "kinetic_energy": "Te 53%, Pr 46%"}, {"frequency_cm-1": 138, "symmetry": "B2u (∥ b)", "relative_intensity": 7, "raman_active": false, "kinetic_energy": "Pr 67%, Te 31%"}, {"frequency_cm-1": 138, "symmetry": "Ag", "relative_intensity": null, "raman_active": true, "kinetic_energy": "Te 53%, Cd 47%", "motion": "stretches Cd–Te"}, {"frequency_cm-1": 158, "symmetry": "B3g", "relative_intensity": null, "raman_active": true, "kinetic_energy": "Cd 57%, Te 43%", "motion": "stretches Cd–Te"}, {"frequency_cm-1": 160, "symmetry": "B2u (∥ b)", "relative_intensity": 15, "raman_active": false, "kinetic_energy": "Te 40%, Cd 34%, Pr 26%", "motion": "stretches Cd–Te"}, {"frequency_cm-1": 163, "symmetry": "B1u (∥ c)", "relative_intensity": 4, "raman_active": false, "kinetic_energy": "Cd 44%, Te 39%, Pr 17%", "motion": "stretches Cd–Te"}]}, "structure": {"cell": {"a": 4.607, "b": 16.694, "c": 12.082}, "sites": [["Cs", "4c", 0, 0.2529, 0.25], ["Pr", "4a", 0, 0, 0], ["Cd", "4c", 0, 0.5398, 0.25], ["Te", "4c", 0, 0.9348, 0.25], ["Te", "8f", 0, 0.3713, 0.553]], "relaxed_in": "r²SCAN+rVV10", "starting_structure": "a measured one from the Crystallography Open Database"}, "ground_state": {"method": "r²SCAN+rVV10", "program": "our DFT code", "energy_above_hull_meV_per_atom": 0, "magnetic_order_without_4f_moments": "none"}, "notes_on_the_results": {"notes": ["The second strongest line, at 112 cm⁻¹, is 92% as strong as the strongest, so a small error could make them change places.", "The Born charges, as means over directions and each element's atoms, are 1.42 for Cs, 3.78 for Pr, 1.57 for Cd and −2.26 for Te. A line's dipole needn't follow from the mean Born charges, since their principal values run from 1.11 to 1.84 for Cs, from 1.74 to 4.85 for Pr, from 0.82 to 1.97 for Cd and from −3.44 to −1.20 for Te.", "The remaining notes are on the crystal's structure and ground state.", "The ground state's band edges weren't searched for again with spin–orbit coupling, so its gap with that may be too wide."]}, "run_times": {"this_property": ["Our DFT code, r²SCAN+rVV10 finite-difference Γ-point phonons with their ground state (12 atoms, 48 k-points): 7.0 min on 16 vCPUs (AMD EPYC).", "Our DFT code, r²SCAN DFPT permittivity and Born charges with their ground state (12 atoms, 48 k-points, 256-point k-mesh for the field's response in a reduced basis): 5.7 min on 16 vCPUs (AMD EPYC).", "Together these used 3.4 vCPU-hours."]}}